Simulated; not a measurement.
{"material": "Pm-3m PrCd(110) on P6₃/mmc Sr(0001)", "family": "joints between two conductors", "design": {"substrate": "Sr", "film": "PrCd", "fit": 1}, "method": "One abrupt interface between two stoichiometric slabs in vacuum, at 0 K, with the film strained to the substrate. Indices are on the axes of each space group's standard setting. Each crystal was relaxed beforehand in r²SCAN+rVV10 in VASP. The learned potential PET-MAD ranked its faces and endings, and with D3 chose the arrangement, and but for magnetic metals and some other magnets set the film's thinning and inner displacements and each slab's far face, which DFT holds as they are. r²SCAN+rVV10 in our DFT code (PAW, 480 eV, dipole correction) relaxed up to 6 Å on each side of the interface, and the same atoms of each slab alone, for up to three pairs of endings. The values are those of the pair with the highest work of separation less the cost of its two cuts, which is the potential's less what the bare slabs gain in DFT.", "check_against_measurements": {"summary": "The works were compared with published values for 30 pairs. The 6 pairs of solid elements, whose values rest on estimated surface energies, were 0.27 J/m² off (root mean square), but the 24 of a metal on a carbide, nitride or boride, mostly measured as liquid drops and then raised by 28% (the median by which the solid metals' calculated surface energies exceed their liquids' measured surface tensions), were 1.3 J/m² too high on average, and their differences hardly beat predicting none (1.15 against 1.26 J/m²). The work functions of 41 faces, nearly all of elements, were 0.31 eV off, and 0.11 eV too low on average. Works between other compounds, and the distance, are unchecked. About a fifth of the library was added after this comparison: most of its magnets, ordered alloys and semimetals, every crystal of over 24 atoms, and those with Pr, Nd or a noble gas.", "properties": {"work of separation": {"bar": "missed, with an error in a change of 1.18 J/m², against a bar of 0.45 and 1.44 for predicting no change", "least_change_taken_as_resolved": "1.45 J/m²"}, "contact potential": {"bar": "missed, with an error in a change of 0.41 eV, against a bar of 0.30 and 0.82 for predicting no change", "least_change_taken_as_resolved": "0.45 eV"}}}, "warnings": ["The 4f electrons of Pr are held in the core, as for a trivalent atom, by pslibrary's PAW files with an added f projector that was set by agreement with VASP.", "Nothing tests how far the two crystals would react in time, or whether this interface could be grown. Other faces, endings or oxygen contents can give very different values."], "caution": "Some of these results are doubtful; see the notes after them.", "substrate": {"formula": "Sr", "space_group": "P6_3/mmc", "lattice_lengths_A": [4.275, 4.275, 7.102], "face": "(0001)", "cells_in_the_ending": 1, "outer_planes_before_relaxing": "Sr, Sr at 3.6 Å", "bare_work_function_eV": 2.82}, "film": {"formula": "PrCd", "space_group": "Pm-3m", "lattice_lengths_A": [3.85, 3.85, 3.85], "face": "(110)", "cells_in_the_ending": 1, "outer_planes_before_relaxing": "PrCd, PrCd at 2.7 Å", "on_the_relaxed_bare_face": "each element's outermost atom lies at a depth of 0.0 Å for Pr and 0.4 Å for Cd", "note": "The lattice lengths are the unstrained crystal's, and the bare levels the strained film's.", "bare_work_function_eV": 3.27}, "fit": "4 cells of PrCd(110) on 5 of Sr(0001), with [001] along [1-100], in 79.2 Å² and 60 atoms; the film is strained by −1.8% and −3.8% in the plane and +3.4% along its normal", "values": {"work_of_separation_J_per_m2": 1.28, "shortest_distance_across_A": 3.43, "contact_potential_eV": 0.46}, "standard_errors": {}, "definitions": {"work_of_separation_J_per_m2": "The energy to part the interface into two relaxed slabs, with the film still strained.", "shortest_distance_across_A": "The shortest distance between an atom of the substrate and one of the film.", "contact_potential_eV": "The film's work function less the substrate's, on the bare faces that join."}, "search": ["the learned potential PET-MAD, with D3's dispersion, relaxed 32 placings, and has a work of separation of 1.18 J/m² for this one", "Sr ends, before relaxing and in one cell of its face, in Sr, Sr at 3.6 Å", "PrCd ends, before relaxing and in one cell of its face, in PrCd, PrCd at 2.7 Å", "the potential has no spin, and was given La in place of Pr"], "other_endings": [], "bonding": "shortest distance across 3.43 Å (Cd–Sr, the film's atom first); contacts within 1.17 times their covalent radii and 0.7 Å of both atoms' shortest: Cd–Sr 10.1 per nm² at 3.43–3.53 Å, Pr–Sr 6.3 per nm² at 3.46–3.80 Å", "structure": {"cell_A": [[0.0, 7.405, 0.0], [-10.689, -3.703, 0.0], [0.0, 0.0, 38.4]], "symbols": "Sr Sr Sr Sr Sr Sr Sr Sr Sr Sr Sr Sr Sr Sr Sr Sr Sr Sr Sr Sr Pr Cd Pr Cd Pr Cd Pr Cd Pr Cd Pr Cd Pr Cd Pr Cd Pr Cd Pr Cd Pr Cd Pr Cd Pr Cd Pr Cd Pr Cd Pr Cd Pr Cd Pr Cd Pr Cd Pr Cd", "substrate_atoms": 20, "positions_from_the_learned_potential_A": [[-8.54, 2.47, 6.63], [-6.41, 1.24, 10.08], [-8.57, 2.46, 13.58], [-6.46, 1.23, 17.06], [-4.27, 2.47, 6.63], [-2.13, 1.24, 10.08], [-4.29, 2.46, 13.55], [-2.23, 1.22, 17.16], [-6.4, -1.23, 6.63], [-4.27, 4.95, 10.08], [-6.41, -1.25, 13.55], [-4.17, 4.93, 17.04], [-10.68, -1.23, 6.63], [-8.54, -2.46, 10.08], [-0.02, 2.48, 13.65], [-8.43, -2.48, 17.15], [-2.13, 6.17, 6.63], [-10.68, 1.24, 10.08], [-2.12, 6.17, 13.57], [-10.67, 1.23, 17.33], [-5.3, 4.9, 31.77], [-2.63, 3.04, 31.36], [-2.63, 4.89, 28.63], [-5.3, 3.04, 29.03], [-5.29, 4.89, 25.89], [-2.62, 3.04, 25.89], [-2.62, 4.89, 22.95], [-5.32, 3.05, 23.23], [-5.6, 4.89, 20.42], [-2.66, 3.35, 19.74], [-10.64, 1.19, 31.77], [-7.97, -0.66, 31.36], [-7.97, 1.19, 28.63], [-10.65, -0.66, 29.03], [-10.63, 1.19, 25.89], [-7.96, -0.66, 25.89], [-8.0, 1.19, 22.95], [-10.66, -0.84, 23.28], [-0.0, 4.86, 20.81], [-8.02, -0.34, 19.74], [-5.3, 1.19, 31.77], [-2.63, -0.66, 31.36], [-2.63, 1.19, 28.63], [-5.3, -0.66, 29.03], [-5.29, 1.19, 25.89], [-2.62, -0.66, 25.89], [-2.66, 1.19, 22.64], [-5.31, -0.67, 23.23], [-5.07, 1.19, 20.44], [-2.63, 6.45, 19.73], [-10.64, -2.51, 31.77], [-7.97, 3.04, 31.36], [-7.97, -2.52, 28.63], [-10.65, 3.04, 29.03], [-10.63, -2.51, 25.89], [-7.96, 3.04, 25.89], [-7.96, -2.51, 22.65], [-10.66, 3.22, 23.27], [-10.68, -2.51, 20.25], [-8.05, 2.75, 19.74]], "relaxed_positions_A": [[-8.54, 2.47, 6.63], [-6.41, 1.24, 10.08], [-8.55, 2.4, 13.6], [-6.49, 1.22, 17.14], [-4.27, 2.47, 6.63], [-2.13, 1.24, 10.08], [-4.28, 2.41, 13.6], [-2.25, 1.22, 17.21], [-6.4, -1.23, 6.63], [-4.27, 4.95, 10.08], [-6.4, -1.3, 13.6], [-4.17, 4.92, 17.14], [-10.68, -1.23, 6.63], [-8.54, -2.46, 10.08], [0.01, 2.42, 13.67], [-8.41, -2.48, 17.21], [-2.13, 6.17, 6.63], [-10.68, 1.24, 10.08], [-2.12, 6.11, 13.6], [-10.67, 1.22, 17.27], [-5.33, 4.91, 31.77], [-2.66, 3.05, 31.36], [-2.66, 4.9, 28.62], [-5.34, 3.05, 29.02], [-5.32, 4.9, 25.88], [-2.65, 3.05, 25.88], [-2.65, 4.9, 23.04], [-5.33, 3.05, 23.24], [-5.54, 4.89, 20.47], [-2.64, 3.33, 19.88], [-10.68, 1.2, 31.77], [-8.01, -0.65, 31.36], [-8.01, 1.2, 28.62], [-10.68, -0.65, 29.02], [-10.67, 1.2, 25.88], [-8.0, -0.65, 25.88], [-8.0, 1.21, 23.04], [-10.67, -0.79, 23.26], [0.02, 4.89, 20.73], [-8.01, -0.37, 19.89], [-5.33, 1.2, 31.77], [-2.66, -0.65, 31.36], [-2.66, 1.2, 28.62], [-5.34, -0.65, 29.02], [-5.32, 1.2, 25.88], [-2.65, -0.65, 25.88], [-2.66, 1.2, 22.86], [-5.33, -0.65, 23.24], [-5.12, 1.2, 20.47], [-2.63, 6.48, 19.9], [-10.68, -2.5, 31.77], [-8.01, 3.05, 31.36], [-8.01, -2.51, 28.62], [-10.68, 3.05, 29.02], [-10.67, -2.5, 25.88], [-8.0, 3.05, 25.88], [-7.99, -2.5, 22.86], [-10.67, 3.19, 23.25], [-10.67, -2.51, 20.26], [-8.02, 2.78, 19.89]], "largest_force_eV_per_A": 0.065}, "notes_on_the_results": {"warnings": ["In the joined cell, through much of the slab of PrCd, some distances between neighbours have changed by about 0.3 Å beyond any strain, so it may no longer have the structure that is named."]}, "run_times": ["structure search with the learned potential PET-MAD and D3 (60 atoms): 86 s on 16 vCPUs (Intel Xeon).", "r²SCAN+rVV10 relaxation of a slab in our DFT code, 2 runs (20 to 60 atoms): 28 to 559 s each on 16 vCPUs (AMD EPYC).", "r²SCAN+rVV10 single point of a slab in our DFT code, 2 runs (20 to 60 atoms): 75 to 801 s each on 16 vCPUs (Intel Xeon).", "r²SCAN+rVV10 relaxation of a slab in our DFT code (40 atoms): 52 s on 16 vCPUs (Intel Xeon).", "r²SCAN+rVV10 single point of a slab in our DFT code (40 atoms): 48 s on 16 vCPUs (Intel Xeon)."]}